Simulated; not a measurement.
{"formula": "Mg2RuH4", "space_group": "Cmcm", "property": "electric field gradients and quadrupole couplings", "method": {"name": "r²SCAN", "program": "dft", "known_error": "In our tests on 74 crystals, 83 quadrupole couplings of various elements lay typically 10% from the measured ones, and within 25% four times in five, though small ones can be far off."}, "notes": ["The gradients are for atoms at rest. Vzz is the tensor's principal value of largest size. A coupling is the size of eQVzz/h, for the isotope's tabulated quadrupole moment Q (Stone, IAEA, INDC(NDS)-0833, 2021). A site's number counts its element's sites in the structure's order.", "Our tests had no ²H.", "The remaining notes are on the crystal's structure and ground state.", "The gap in r²SCAN is typically 20 to 30% too narrow, by our tests."], "caution": "Some of these results are doubtful; see the notes after them.", "values": {"sites": {"Mg": {"Vzz_1e21_V_per_m2": 2.56, "asymmetry": 0.89, "Vzz_axis": "at 58° to the line to its nearest atom, an H", "isotope": "25Mg", "quadrupole_coupling_size_MHz": 12.3, "highest_NQR_line_MHz": 3.31}, "Ru": {"Vzz_1e21_V_per_m2": -3.09, "asymmetry": 0.82, "isotope": "101Ru", "quadrupole_coupling_size_MHz": 34.4, "highest_NQR_line_MHz": 9.36}, "H1": {"Vzz_1e21_V_per_m2": 1.01, "asymmetry": 0.03, "isotope": "2H", "quadrupole_coupling_size_MHz": 0.07, "highest_NQR_line_MHz": 0.053}, "H2": {"Vzz_1e21_V_per_m2": 0.89, "asymmetry": 0.47, "isotope": "2H", "quadrupole_coupling_size_MHz": 0.062, "highest_NQR_line_MHz": 0.053}}}, "structure": {"cell": {"a": 6.973, "b": 8.359, "c": 4.79}, "sites": [["Mg", "8g", 0.2095, 0.1413, 0.25], ["Ru", "4c", 0, 0.8677, 0.25], ["H", "8f", 0, 0.2785, 0.5155], ["H", "8g", 0.2405, 0.8875, 0.25]], "relaxed_in": "r²SCAN", "starting_structure": "a measured one, of the deuterated compound, from the Crystallography Open Database"}, "ground_state": {"method": "r²SCAN", "program": "dft", "energy_above_hull_meV_per_atom": 0, "magnetic_order": "none"}, "notes_on_the_results": {"notes": ["Where the asymmetry is near 1, Vzz's sign and axis say little."]}, "run_times": {"this_property": ["r²SCAN single point with electric field gradients (14 atoms, 288 k-points): 11 s on 4 vCPUs (AMD EPYC)."]}}